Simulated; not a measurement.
{"formula": "NiIr2Zn3", "space_group": "Cmmm", "property": "Bader charges", "method": {"name": "r²SCAN, with Bader's analysis of the density", "program": "our DFT code", "known_error": "In our tests on over 100 crystals, our DFT code's and VASP's mean charges of an element differed by 0.01 e in the median, and by about 0.3 e at most, in perchlorates, where our DFT code's match a calculation with all the electrons."}, "notes": ["A Bader charge is not an oxidation state: in a salt it's usually smaller, and in an alloy it also counts how the atoms share the space.", "Our own script averages the atoms' charges, and gives any maximum of the density on a bond between two like atoms of a non-metal or metalloid to those atoms.", "Electrons between the atoms, as in an electride, count as an atom's unless the density has a maximum there.", "The values leave out spin–orbit coupling."], "structure": {"cell": {"a": 4.136, "b": 12.379, "c": 3.04}, "sites": [["Ni", "2a", 0, 0, 0], ["Ir", "4i", 0, 0.3358, 0], ["Zn", "2c", 0.5, 0, 0.5], ["Zn", "4j", 0, 0.1619, 0.5]], "relaxed_in": "r²SCAN", "starting_structure": "a calculated one from the Alexandria database"}, "values": {"mean_charges_e": {"Ni": -0.06, "Ir": -0.73, "Zn": 0.51}, "mean_basin_volumes_Å3": {"Ni": 12.0, "Ir": 17.8, "Zn": 10.1}}, "ground_state": {"method": "r²SCAN", "program": "our DFT code", "energy_above_hull_meV_per_atom": 26, "magnetic_order": "none"}, "notes_on_the_results": {"notes": ["The remaining notes are on the crystal's structure and ground state.", "Spin–orbit coupling takes the ground state's density of states at the Fermi level from 0.40 to 0.49 per eV per atom."]}, "run_times": {"this_property": ["Our DFT code, r²SCAN single point with Bader charges (6 atoms, 1,056 k-points): 26 s on 4 vCPUs (AMD EPYC)."]}}